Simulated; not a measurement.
{"material": "amorphous Al₆₀Si₃₂B₈ oxynitride with 50% N", "nominal_atomic_percent": {"Al": 25.77, "B": 3.44, "N": 28.52, "O": 28.52, "Si": 13.75}, "how_its_cells_were_made": "The learned potential PET-MAD-S 1.6 cooled 6 melts of about 99 atoms (starting temperature 3900 to 4300 K) at 110 to 120 K/ps, with its pressure corrected to DFT's, to 45% of their starting temperature, and then to 300 K in a few ps. VASP, in r²SCAN+rVV10 without spin, then relaxed each glass's atoms and volume at 0 K. Springs kept the hot anions from pairing. So fast a quench leaves more disorder than a real glass has, and the composition may really crystallise or unmix.", "cell": "Number 1 of 6. One cell's values scatter about the glass's.", "atoms_in_the_cell": {"Al": 25, "B": 3, "N": 28, "O": 28, "Si": 14}, "structure": {"method": "A learned potential's quench, last relaxed in r²SCAN+rVV10 by our DFT code.", "cubic_cell_side_angstrom": 10.235, "positions_angstrom": {"Al": [[10.16, 7.03, 6.33], [3.71, 7.56, 9.61], [6.37, 1.98, 5.04], [0.66, 6.46, 3.23], [7.42, 3.78, 2.96], [3.85, 0.37, 8.36], [2.21, 5.5, 7.82], [7.44, 6.76, 2.46], [8.15, 1.08, 2.71], [4.79, 6.69, 6.41], [1.77, 10.23, 0.22], [9.35, 1.35, 5.83], [9.66, 9.2, 8.05], [0.2, 3.35, 2.94], [5.33, 8.58, 3.83], [8.49, 5.99, 8.35], [3.98, 4.13, 6.15], [7.52, 9.28, 4.85], [9.74, 8.23, 0.84], [3.35, 1.85, 5.34], [8.29, 4.28, 5.98], [6.92, 0.96, 7.92], [3.56, 3.64, 9.21], [6.0, 8.2, 8.31], [1.83, 5.63, 0.36]], "B": [[5.88, 4.69, 4.31], [6.78, 7.4, 0.18], [7.7, 7.28, 6.23]], "N": [[2.4, 3.33, 5.73], [1.52, 8.11, 6.3], [6.9, 2.32, 9.24], [0.41, 6.58, 1.27], [6.47, 1.74, 3.16], [3.62, 1.32, 3.61], [0.19, 0.21, 6.85], [5.09, 1.06, 0.89], [8.9, 0.16, 4.27], [5.65, 4.74, 2.9], [8.54, 5.29, 2.51], [4.19, 8.17, 5.32], [5.87, 10.15, 4.98], [8.5, 6.13, 6.27], [5.63, 8.36, 10.15], [0.08, 9.61, 9.86], [8.76, 4.9, 9.88], [3.15, 0.28, 6.5], [3.34, 9.47, 9.78], [9.74, 3.14, 5.6], [6.99, 3.85, 4.77], [9.58, 2.29, 9.5], [0.61, 4.01, 1.26], [4.83, 3.85, 0.33], [5.49, 9.95, 7.68], [6.98, 7.82, 3.85], [1.8, 4.2, 9.23], [4.8, 9.42, 2.38]], "O": [[7.6, 1.51, 6.37], [0.79, 5.37, 6.64], [6.39, 7.39, 6.65], [4.25, 2.03, 8.85], [1.83, 1.73, 10.23], [4.48, 7.31, 8.05], [2.25, 6.99, 3.77], [9.74, 7.4, 8.14], [2.09, 10.02, 1.89], [1.38, 9.91, 4.39], [0.74, 4.78, 3.99], [3.62, 6.09, 0.9], [8.0, 7.76, 0.96], [8.3, 0.53, 1.09], [3.06, 6.07, 6.21], [2.2, 6.72, 9.15], [8.04, 4.16, 7.73], [10.04, 9.04, 2.32], [7.17, 7.03, 9.03], [8.34, 8.56, 6.29], [6.26, 6.29, 1.06], [8.22, 10.2, 8.67], [8.82, 2.7, 2.7], [10.02, 7.63, 4.39], [5.1, 5.28, 5.32], [4.88, 2.55, 5.89], [3.94, 4.64, 7.83], [1.04, 1.9, 3.23]], "Si": [[8.27, 3.4, 9.17], [9.1, 0.66, 9.96], [1.55, 9.78, 6.17], [2.13, 0.76, 3.11], [5.01, 5.19, 1.36], [2.64, 7.39, 5.27], [5.04, 0.9, 2.65], [9.52, 5.19, 1.13], [4.72, 9.67, 6.1], [4.78, 9.6, 0.71], [0.85, 3.01, 10.07], [5.46, 2.34, 10.11], [0.9, 4.05, 5.55], [10.1, 9.22, 3.86]]}}, "density": {"method": "The volume that VASP's r²SCAN+rVV10 gave after the learned potential's quench.", "known_error": "It was 4% from the measured density (root mean square) in 45 oxide glasses and dense films.", "g_per_cm3": 3.01}, "thermal_conductivity": {"method": "Calculated by the harmonic theory of Allen and Feldman, in r²SCAN+rVV10 without spin, by our plane-wave PAW DFT code. That relaxed the cell's atoms again at its volume, to 0.003 eV/Å, and found its force constants by perturbation theory, at 500 eV and Γ. They were interpolated to 4×4×4 wavevectors, with the long-ranged forces of the Born charges. A mode's diffusivity sums its couplings to the others by the heat flux, and we gave that sum's delta function a Gaussian's standard deviation of 1.7 meV, which is four spacings of the lower half of the modes. The modes have Bose–Einstein statistics, and the structure is frozen at every temperature. Anharmonicity, the long free paths of sound waves, any electrons' heat and a film's interfaces are left out.", "known_error": "It usually reads low, and it failed its check on films. For about 55 bulk oxide glasses at room temperature, it gave a median 0.8 of the measured value, and 0.65 to 1.1 for eight in ten. About a quarter of those were measured as diffusivities, which we multiplied by our own heat capacities. For 19 oxide and nitride films the median was 0.8 too, but that range was 0.5 to 1.6, and it predicted the changes between one laboratory's films no better than assuming none. In–Zn and In–Ga–Zn oxides read 0.45 to 0.75, and no oxide of Hf or Zr could be checked. Other temperatures are nearly unchecked, and the cold values can be much lower still, as Si₃N₄'s was at 100 K.", "cautions": ["Some of these results are doubtful; see the notes after them."], "at_300_k_w_per_m_k": 1.37, "along_x_y_and_z_at_300_k_w_per_m_k": [1.39, 1.42, 1.29], "by_temperature_w_per_m_k": {"100 K": 0.508, "150 K": 0.816, "200 K": 1.05, "250 K": 1.23, "300 K": 1.37, "400 K": 1.54, "500 K": 1.65, "600 K": 1.71}, "notes_on_the_results": {"cautions": ["In this cell, halving or doubling the Gaussian changes the value at 100 K by 13%."]}}, "dielectric_response": {"method": "Perturbation theory in r²SCAN+rVV10 by our DFT code, on a shifted 2×2×2 mesh, with the ions' part from the harmonic modes at Γ. One soft mode can dominate that part in a cell.", "known_error": "These weren't themselves checked against measurements. In 356 oxide cells both constants were a median 2% above those of a method in VASP, whose static constant erred by about 25% against measured oxides. That one was 1.6 to 1.8 times too high for five of nine films with much La or Zr, and only 0.4 to 0.6 of the four highest measured constants, those of Nb₂O₅, SrTa₂O₆, LaLuO₃ and a bismuth borate.", "electronic_dielectric_constant": 3.41, "static_dielectric_constant": 8.38, "mean_born_charges_e": {"Al": 2.77, "B": 2.33, "N": -2.28, "O": -2.0, "Si": 3.11}}, "run_times": ["r²SCAN+rVV10 relaxation, perturbation theory with a field and Allen–Feldman sums in our DFT code (98 atoms): 312 s on 16 vCPUs (AMD EPYC)."]}